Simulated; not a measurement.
{"property": "XPS core-level shifts at a defect", "host": "α-quartz SiO₂", "formula": "SiO2", "space_group": "P3_221", "defect": "N on a site of O next to S on a site of O", "symbol": "N_O–S_O(+1)", "charge": 1, "series": ["Core-level shifts of N in α-quartz SiO₂", "Core-level shifts of S in α-quartz SiO₂", "Core-level shifts of the host's atoms around a guest on a site of O next to S on a site of O in α-quartz SiO₂"], "method": "Every value is calculated by DFT, and not measured, in the plane-wave PAW program VASP 6.6.1. The cell has 144 sites, on a lattice from r²SCAN in our DFT code, with one mean-value k-point, a cutoff of 410 eV and the PAW files N, O, S_GW and Si_GW. The start is the lowest state of this charge in an earlier search of many sites, shapes and spins, in r²SCAN and HSE06. Its relaxation is in the meta-GGA r²SCAN, as a closed shell. That state's bonds, charges and core levels are used to choose at most three atoms, within 5.5 Å of the defect. On that structure, r²SCAN, the screened hybrid HSE06 and the GGA PBEsol give each one's binding energy as the difference of two total energies (ΔSCF), without and with a whole core hole. Its electron leaves the cell, the valence electrons relax, and the atoms and the other core electrons are held. The hole has no spin, and there is no spin–orbit coupling. Such an energy holds a constant of the PAW file, so only its shift is given, from a reference in the same supercell. Our own code aligns each cell with the perfect one by its far atoms' core levels, and takes out the potential of a charged defect's images, as Kumagai and Oba's point charges (Phys. Rev. B 89, 195205) in the crystal's calculated static permittivity. Bader charges are from critic2, with the smooth valence density summed in the whole density's basins, so they can differ from all-electron ones. The warm-ups start from neutral atoms' density, which in a charged cell draws a harmless warning from VASP's mixer (BRMIX).", "definitions": "A positive shift is to a higher binding energy. It's that between two peaks of one sample, with one Fermi level, in the limit of few defects. A defect that moves the Fermi level also moves all the peaks together, which isn't counted. A charged defect's own potential is counted, with no screening by free carriers or by a nearby defect of the other sign. The initial-state part is from the Kohn–Sham core level in the ground state, and the screening part is the rest, which is negative where the electrons screen the hole better than at the reference. The final state is the one that an SCF with a closed shell reached, and there are no satellites, widths or intensities. Few atoms lie beside a dilute defect, so a shift doesn't show that its peak could be seen. A small v is a vacancy.", "lab_check": "This method missed its lab check, whose mark was a mean miss of 25%. On 36 shifts of a host's atom with one or two known bonds changed, r²SCAN's mean miss was 0.63 eV, or 56% of the measured shifts' mean size (59% in HSE06 and 52% in PBEsol). Of the 34 that were measured at 0.3 eV or more, it gave 33 the right sign and 1 almost no shift, but it gave the smaller shift of Si–H in silicon the wrong sign. All are lines of O, C, Si, Ge or As, so no metal's line was checked, and none was measured at a lone defect in a bulk crystal. They are of the same bond at a surface, at an interface or in a film, where its strain, screening and charge differ. Our shift was too large in 13 of the 14 where our defect was charged (mostly O–H), and too small in 15 of the 22 where it was neutral. On 6 shifts between two forms of a guest, mostly in heavily doped or implanted samples, r²SCAN's mean miss was 2.55 eV (89%), with every sign right. Most of that miss is from two shifts in SiO₂ between forms of opposite charge, which it made about 2.5 times too large.", "known_error": "In our tests in r²SCAN, a cell about twice as large moved 35 shifts at 16 charged defects by a mean 0.02 eV (1.5% of their mean size) and at most 0.08, and 12 shifts at 6 neutral ones by a mean 0.04 eV (6%) and at most 0.15, at a deep defect in silicon. A cutoff of 600 eV with harder PAW files for the light elements moved 20 shifts by a mean 0.01 eV (0.7%). Like atoms' core levels in the perfect cells differ by up to 0.04 eV, and mostly by under 0.01, so a shift of under 0.1 eV means little. Searching 61 defects again, with three times the random moves, found a lower state at 7 of their 183 stable charges (4%).", "notes": ["In our tests on a few gas molecules, the frozen core of this PAW file for S made S 2p shifts about 6% larger than all-electron ΔSCF's in PySCF.", "In our tests on a few gas molecules, the frozen core of this PAW file for Si made Si 2p shifts about 10% larger than all-electron ΔSCF's in PySCF with bonds to F or Cl, and about 20% with bonds to O."], "lines": [{"line": "N 1s", "atom": "N1", "which": "the defect's own N", "neighbours_in_r²SCAN": "1 S at 1.74 Å and 2 Si at 1.76 to 1.77 Å", "Bader_charge_in_r²SCAN_e": -1.76, "against": "the line of N_O(-1) in the same crystal", "note": "With the hole the far atoms feel only part of the charge that they do of a hole in the perfect crystal (72% in PBEsol). So some charge may have fallen towards that hole, or another final state may lie close by, and this shift is less sure.", "shift_eV": {"r²SCAN": 5.83, "HSE06": 5.92, "PBEsol": 5.63}, "agreement_between_methods": "The three methods agree on the sign. They span 0.29 eV, or 5% of their mean size.", "parts_in_r²SCAN_eV": {"initial_state": 6.06, "screening": -0.23}, "alignment_and_images_included_in_r²SCAN_eV": 1.55, "reference_sites_in_r²SCAN": [{"neighbours": "2 Si at 1.62 Å", "Bader_charge_e": -2.23}]}, {"line": "S 2p", "atom": "S2", "which": "the defect's own S", "neighbours_in_r²SCAN": "1 N at 1.74 Å and 2 Si at 2.19 to 2.29 Å", "Bader_charge_in_r²SCAN_e": -0.42, "against": "the line of S_O(0) in the same crystal", "shift_eV": {"r²SCAN": 3.62, "HSE06": 3.7, "PBEsol": 3.5}, "agreement_between_methods": "The three methods agree on the sign. They span 0.20 eV, or 6% of their mean size.", "parts_in_r²SCAN_eV": {"initial_state": 3.84, "screening": -0.22}, "alignment_and_images_included_in_r²SCAN_eV": 0.73, "reference_sites_in_r²SCAN": [{"neighbours": "2 Si at 2.07 to 2.08 Å", "Bader_charge_e": -1.39}]}, {"line": "Si 2p", "atom": "Si7", "which": "the Si whose bonds the defect changes most, or one of several such, which is on or near a site of its own, 2.3 Å from the nearest part of the defect", "neighbours_in_r²SCAN": "3 O at 1.59 to 1.61 Å and 1 S at 2.29 Å", "Bader_charge_in_r²SCAN_e": 3.09, "against": "the line of Si in the perfect crystal", "shift_eV": {"r²SCAN": 0.97, "HSE06": 1.06, "PBEsol": 0.94}, "agreement_between_methods": "The three methods agree on the sign. They span 0.12 eV, or 12% of their mean size.", "parts_in_r²SCAN_eV": {"initial_state": 1.56, "screening": -0.59}, "alignment_and_images_included_in_r²SCAN_eV": 0.77, "reference_sites_in_r²SCAN": [{"neighbours": "4 O at 1.61 to 1.62 Å", "Bader_charge_e": 3.23}]}], "structure_in_r²SCAN": {"shape": "One N lies between the sites, with 1 S at 1.74 Å and 2 Si at 1.76 to 1.77 Å. One S lies 0.89 Å from a 2-fold site of O, with 1 N at 1.74 Å and 2 Si at 2.19 to 2.29 Å. A 2-fold site of O is empty, 1.07 Å from the N and 2.72 Å from the S. Those two atoms are 1.74 Å apart.", "largest_force_eV_per_Å": 0.02, "triplet_above_the_closed_shell_at_this_structure_and_k_point_eV": 3.08, "nearest_and_most_shifted_atoms": {"columns": "atom, x, y and z (Å from the defect's middle), Bader charge (e), and initial-state shift (eV; N 1s, O 1s, S 2p and Si 2p) from its own site in the perfect crystal, or for one of the defect's own atoms from its reference", "rows": ["N1 0.174 -0.148 -0.231 -1.76 +6.06", "S2 -1.276 -0.154 0.736 -0.42 +3.84", "Si3 -0.104 0.893 -1.641 +3.19 +1.10", "Si4 1.410 -1.314 0.242 +3.19 +1.20", "Si5 -0.597 -1.554 2.283 +3.13 +1.42", "O6 1.187 1.456 -2.437 -1.61 +1.09", "Si7 -3.272 -0.982 -0.033 +3.09 +1.56", "O8 2.821 -0.764 0.805 -1.61 +0.93", "O9 0.714 -2.069 1.519 -1.59 +1.42", "O10 -1.000 -0.025 -2.610 -1.61 +0.84", "O11 1.661 -2.247 -1.033 -1.61 +0.94", "O12 -0.973 2.126 -1.062 -1.61 +0.96", "O13 -0.448 -0.502 3.468 -1.61 +1.26", "O14 -3.812 0.363 -0.689 -1.61 +1.10", "O15 -1.879 2.782 1.340 -1.62 +0.62", "O16 -4.117 -1.382 1.275 -1.60 +1.37", "O17 -1.617 -2.718 2.601 -1.61 +1.32", "O18 -3.106 -2.192 -1.046 -1.61 +1.29"]}, "references": {"N_O(-1)": "One N lies on a 2-fold site of O, with 2 Si at 1.62 Å.", "S_O(0)": "One S lies 0.62 Å from a 2-fold site of O, with 2 Si at 2.07 to 2.08 Å."}, "primitive_cell_Å": ["4.9192 0.0000 0.0000", "-2.4596 4.2602 0.0000", "0.0000 0.0000 5.4160"], "supercell_matrix": [[-2, 1, 0], [-2, -3, 0], [2, 1, 2]], "nearest_image_Å": 13}, "run_times": ["r²SCAN relaxation in VASP, with core levels and a triplet's single point, 3 runs (144 atoms): 815 to 1,890 s each on 16 vCPUs (AMD EPYC).", "r²SCAN relaxation of the perfect cell in VASP, with core levels and Bader charges (144 atoms): 271 s on 16 vCPUs (Intel Xeon).", "r²SCAN single point in VASP, and its Bader charges in critic2, 4 runs (144 atoms): 145 to 199 s each on 16 vCPUs (AMD EPYC, Intel Xeon).", "r²SCAN single points without a core hole and with each, in VASP, from a semilocal warm-up, 5 runs (144 atoms): 248 to 558 s each on 16 vCPUs (AMD EPYC, Intel Xeon).", "HSE06 single point without a core hole, in VASP, from a semilocal warm-up, 4 runs (144 atoms): 331 to 708 s each on 16 vCPUs (AMD EPYC).", "HSE06 single point with a core hole, in VASP, from a semilocal warm-up, 7 runs (144 atoms): 411 to 1,044 s each on 16 vCPUs (AMD EPYC, Intel Xeon).", "PBEsol single points without a core hole and with each, in VASP, from a semilocal warm-up, 5 runs (144 atoms): 152 to 361 s each on 16 vCPUs (AMD EPYC, Intel Xeon).", "PBEsol single point without a core hole, in VASP, from a semilocal warm-up (144 atoms): 74 s on 16 vCPUs (Intel Xeon)."]}